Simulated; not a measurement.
{"formula": "C12H16Cl2N2Si", "space_group": "P-1", "property": "band gap", "method": {"name": "HSE06, without phonons or spin–orbit coupling, but for the values that name the coupling", "program": "dft", "known_error": "In our tests on crystals of molecules or rare-gas atoms, HSE06's gap was 2 to 4.6 eV narrower than our G₀W₀'s and 3.8 narrower than one measured band gap, though 0.3 above one edge of absorption."}, "notes": ["HSE06's band edges were sought on its k-mesh, at points where the ground state's bands lie at or near their edges, and where its own levels pointed to a narrower gap. So a place that symmetry doesn't fix is usually taken from those bands, and is only rough.", "Coordinates of k are in the reciprocal axes of the conventional cell."], "values": {"band_gap_eV": 4.52, "gap_type": "indirect, but nearly direct", "valence_top_at": "near k = (0.1, −0.25, 0.27)", "conduction_bottom_at": "near k = (0.2, 0.3, −0.33)", "least_direct_gap_eV": 4.55, "least_direct_gap_at": "near k = (0.05, −0.22, 0.4)", "band_gap_with_spin_orbit_eV": 4.52}, "structure": {"cell": {"a": 5.911, "b": 7.277, "c": 8.363, "alpha": 67.12, "beta": 77.63, "gamma": 79.59}, "sites": [["N", "2i", 0.2506, 0.8695, 0.8712], ["H", "2i", 0.0529, 0.93, 0.6789], ["H", "2i", 0.1654, 1.002, 0.1094], ["H", "2i", 0.1741, 0.7016, 0.478], ["H", "2i", 0.2151, 0.3752, 0.0992], ["H", "2i", 0.27, 0.3935, 0.3801], ["H", "2i", 0.3274, 0.9125, 0.3577], ["H", "2i", 0.4655, 0.7977, 0.0568], ["H", "2i", 0.4787, 0.6717, 0.4041], ["Si", "1a", 0, 0, 0], ["C", "2i", 0.2192, 0.8599, 0.7209], ["C", "2i", 0.339, 0.7615, 0.4578], ["C", "2i", 0.3736, 0.3078, 0.1543], ["C", "2i", 0.386, 0.7668, 0.6243], ["C", "2i", 0.4058, 0.3181, 0.3102], ["C", "2i", 0.4503, 0.7872, 0.9338], ["Cl", "2i", 0.0905, 0.3102, 0.8008]], "relaxed_in": "r²SCAN+rVV10", "starting_structure": "a measured one from the Crystallography Open Database"}, "ground_state": {"method": "r²SCAN+rVV10", "program": "dft", "energy_above_hull_meV_per_atom": 190, "band_gap_eV": 3.62, "magnetic_order": "none"}, "notes_on_the_results": {"notes": ["Spin–orbit coupling doesn't change the gap in r²SCAN on this structure, and so is taken not to change HSE06's.", "The remaining notes are on the crystal's structure and ground state.", "Its volume ends 6% smaller than in the measured structure from which it began. The calculation leaves out thermal and zero-point expansion."]}, "run_times": {"this_property": ["HSE06 single point with band energies (33 atoms, 24 k-points, bands at 8 k-points): 21 s on 16 vCPUs (Intel Xeon).", "r²SCAN single point, 2 runs (33 atoms): 8 s (36 k-points) and 10 s (140 k-points) on 16 vCPUs (Intel Xeon).", "r²SCAN single point with band energies, 3 runs (33 atoms, 36 k-points): from 7 s (bands at 15 k-points) to 13 s (bands at 146 k-points) on 16 vCPUs (Intel Xeon), summing to 29 s.", "r²SCAN+SOC single point with band energies (33 atoms, 36 k-points, with a search for the band edges over many further k-points): 31 s on 16 vCPUs (Intel Xeon).", "Together these used 26 vCPU-minutes.", "Of these, the runs added for a study of the band edges with spin–orbit coupling (methods run: r²SCAN, r²SCAN+SOC) used 21 vCPU-minutes.", "A calculation may also rest on runs that weren't added for it."]}}